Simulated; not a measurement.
{"formula": "UPd2Sn", "space_group": "Pnma", "property": "orbital make-up of the electronic states", "method": {"name": "r²SCAN, with Löwdin's projections of the states", "program": "our DFT code", "known_error": "In our tests on 61 crystals, our DFT code and VASP agreed within 0.05 eV on a centre and 1 point on a share nine times in ten, but another choice of orbitals often changes a share by 10 to 60% of itself, and typically moves a centre by 0.1 eV, or by 0.3 for an early metal's d and 0.7 for a metal's p."}, "notes": ["Our DFT code projects the states on free atoms' orbitals, made orthogonal by Löwdin's method, and our own script averages over energy, so counts and shares are approximate.", "A shell's centre is the mean energy of the middle 80% of its filled states, over all its element's atoms, and its marks are the means around their 10% and 90% points. Its count includes its share of the bonds, so a formally empty shell has one too.", "Energies are from the Fermi level, and states are counted down to −12 eV, or −17 for U 6d, Sn 5s and Sn 5p. A shell may have gaps between its marks, so its centre is a mean and needn't be a level. Weight in a distant band can pull a mark far out, and the centre too.", "In reality the 5f states of U are much changed by spin–orbit coupling and by correlation, which are left out, so their figures are only a rough guide.", "Densities of states are of both spins, and are converged to about 5%, except beside narrow peaks and in dips. Those at the Fermi level are averaged over about 0.1 eV, so beside a steep edge they take in its tail.", "The rest of the states lies in shells that aren't named, such as most elements' outer s, or in no orbital, as between the atoms. Most metals' empty p shells aren't projected on, so their neighbours' counts and shares take in part of that weight.", "The d shell of U is wide enough to take in part of the neighbours' states, so its weight in the filled states and at the Fermi level can be too high.", "These states are calculated without spin–orbit coupling, which would split Sn 5p.", "The remaining notes are on the crystal's structure and ground state.", "A real form can lie above another if it is made at high pressure or temperature. DFT can also misrank two forms, as r²SCAN puts rutile above anatase, and hcp Co above bcc.", "A partly filled 5f shell has several states in r²SCAN, and a calculation can end in one that is up to 0.1 eV per atom above the lowest, with another gap and another ranking of the magnetic orders. In our tests, r²SCAN's volumes for metals with moments on uranium ran from 4% too small to 7% too large.", "DFT can miss strong correlation in the 5f bands of uranium, so the real states at the Fermi level may be quite different.", "r²SCAN can give a metal moments that are too large, or that the real one lacks, and can choose the wrong order."], "caution": "The crystal's structure or ground state is in some doubt; see the notes after the results.", "structure": {"cell": {"a": 8.037, "b": 4.993, "c": 8.105}, "sites": [["U", "4c", 0.1247, 0.25, 0.2218], ["Pd", "4c", 0.2915, 0.25, 0.5301], ["Pd", "4c", 0.4253, 0.25, 0.9697], ["Sn", "4c", 0.1206, 0.25, 0.8246]], "relaxed_in": "r²SCAN", "starting_structure": "a calculated one from the Materials Project"}, "values": {"filled_shells": {"U 6d": {"electrons_per_atom": 2.7, "centre_eV": -2.8, "lower_mark_eV": -6.6, "upper_mark_eV": -0.5}, "U 5f": {"electrons_per_atom": 2.9, "centre_eV": -0.6, "lower_mark_eV": -2.6, "upper_mark_eV": -0.1}, "Pd 4d": {"electrons_per_atom": 9.2, "centre_eV": -3.2, "lower_mark_eV": -4.5, "upper_mark_eV": -1.7}, "Sn 5s": {"electrons_per_atom": 1.3, "centre_eV": -7.6, "lower_mark_eV": -8.7, "upper_mark_eV": -2.3}, "Sn 5p": {"electrons_per_atom": 2.6, "centre_eV": -2.82, "lower_mark_eV": -5.0, "upper_mark_eV": -0.5}}, "states_at_the_fermi_level_per_eV_per_atom": 0.77, "mean_states_per_eV_per_atom_in_ranges_from_the_fermi_level": {"−1.5 to 0 eV": 1.01, "−0.3 to 0 eV": 1.19, "0 to 0.3 eV": 0.62, "0 to 1.5 eV": 0.86}, "shares_at_the_fermi_level_percent": {"U 5f": 49, "U 6d": 17, "Pd 4d": 16, "Sn 5p": 12, "Sn 5s": 1, "the rest": 6}, "states_at_the_fermi_level_per_eV_per_atom_of_its_element": {"U 6d": 0.52, "U 5f": 1.52, "Pd 4d": 0.24, "Sn 5s": 0.022, "Sn 5p": 0.37}}, "ground_state": {"method": "r²SCAN", "program": "our DFT code", "energy_above_hull_meV_per_atom": 33, "magnetic_order": "antiferromagnetic"}, "notes_on_the_results": {"notes": ["Within 1.5 eV of the Fermi level the density of states, per eV and atom and averaged over about 0.1 eV, is highest (2.10) at the upper end of that range. Within 1.5 eV of the Fermi level it is lowest (0.13) at +0.55 eV.", "The remaining notes are on the crystal's structure and ground state.", "Another structure of this formula, one built by analogy with a form of PaPd₂Sn, in space group Fm-3m, lies 19 meV per atom below the crystal.", "The ground state's moments on uranium are the spins alone, without the orbital moments that spin–orbit coupling brings. The real moments on uranium, and their order, may be quite different, and in many such metals they vanish."]}, "run_times": {"this_property": ["Our DFT code, r²SCAN single point with density of states (32 atoms, 100 k-points, 448-point k-mesh for the density of states, spin-polarised): 16 min on 16 vCPUs (AMD EPYC)."]}}